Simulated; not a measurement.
{"material": "monolayer GeS on Ru(10-10)", "family": "contacts to monolayer semiconductors", "design": {"channel": "GeS", "contact": "Ru", "face": "(10-10)"}, "system": "monolayer GeS on Ru(10-10)", "channel": "GeS", "contact": "Ru", "contact_structure": "hcp", "contact_face": "(10-10)", "method": "One unstrained sheet on a slab of the contact, relaxed in r²SCAN+rVV10 by our DFT code, with 0.1 eV of Gaussian smearing, from a structure that the learned potential PET-MAD had chosen and relaxed. The free sheet's HSE06 band edges, with spin–orbit shifts from r²SCAN in VASP, are placed by the electrostatic potential at the sheet's innermost atoms. The values are the cells' weighted mean.", "check_against_measurements": {"summary": "Against published spectra of 18 monolayers on clean conductors (such as those of Bruix et al.), hole barriers were 0.20 eV off (root mean square, and 0.64 at worst), and the change from one channel to another 0.13 eV off, while three monolayer transistors' electron barriers (Xing et al. and Liu et al.) were 0.16 to 0.63 eV under the calculated ones. The change from one contact to another is much less sure: in those spectra it was 0.23 eV off, no better than predicting no change (0.20), and in devices, mostly of thicker flakes that were calculated as one sheet, it was 0.34 eV off against 0.42, a gain that rests on one laboratory's series, with only 5 of 14 large calculated changes measured at half their size or more. One more measured contact gave no result, as its relaxation didn't settle. A later comparison, with one spectrum each of MoSSe, WSSe, PtTe₂, phosphorene, arsenene and PbI₂ (such as that of Sakano et al.), was worse: their hole barriers were 0.38 eV off (0.73 for phosphorene), and a change of channel 0.41 eV, against 0.73 for predicting none. Beyond those, only the dichalcogenides of Mo and W, PtSe₂, InSe and GaSe were compared. The other properties, the metallic compounds and most of the other contacts weren't.", "properties": {"electron barrier": {"bar": "missed, with an error of 0.23 eV in a change of contact in spectra, against 0.20 for predicting no change, though it met the bar in devices and, over all the spectra, for a change of channel", "least_change_taken_as_resolved": "0.45 eV"}, "hole barrier": {"bar": "missed, with an error of 0.23 eV in a change of contact in spectra, against 0.20 for predicting no change, though it met the bar in devices and, over all the spectra, for a change of channel", "least_change_taken_as_resolved": "0.45 eV"}}, "failed": {"a barrier's change between two contacts, against spectra": "an error in a change of 0.23 eV, against a bar of 0.40 and 0.20 for predicting no change, though it beat that against devices"}}, "limits": "This is an ideal, clean and static contact to an undoped sheet, unlike a metal that is evaporated straight onto one. The free sheet's edges are moved rigidly, which leaves out the contact's screening of the gap and the mixing of their states. Barriers read from transistors can be far lower. Only pure Fe, Co and Ni have spin, and no charge density wave is looked for, though a contact's free top layer can relax into one. The sheet can shift one thin slab's work function by up to about 0.3 eV.", "caution": "Some of these results are doubtful; see the notes after them.", "definitions": "The electron barrier is the sheet's conduction edge less the Fermi level, and the hole barrier the Fermi level less its valence edge. The spacing is between the two facing planes of atoms. The work of separation parts the two without letting either relax.", "free_sheet": {"structure": "puckered", "lattice_A": [3.532, 4.607], "ionisation_energy_eV": 5.555, "electron_affinity_eV": 3.155}, "values": {"electron_barrier_eV": 0.466, "hole_barrier_eV": 1.934, "work_function_of_slab_underside_eV": 4.859, "vacuum_level_change_on_adding_sheet_eV": -0.964, "rigid_work_of_separation_J_per_m2": 4.11, "spacing_between_outer_planes_A": 1.502}, "cells": [{"contact_thickness": "8 planes", "contact_strains": [0.0115, -0.0179], "area_A2": 113.91, "weight": 0.5, "values": {"electron_barrier_eV": 0.476, "hole_barrier_eV": 1.924, "work_function_of_slab_underside_eV": 4.871, "vacuum_level_change_on_adding_sheet_eV": -0.965, "rigid_work_of_separation_J_per_m2": 4.144, "spacing_between_outer_planes_A": 1.498}, "largest_force_eV_per_A": 0.028, "structure_from_learned_potential": {"cell_A": [[-7.065, 4.607, 0.0], [-10.597, -9.213, 0.0], [0.0, 0.0, 26.179]], "symbols": ["Ge", "Ge", "S", "S", "Ge", "Ge", "S", "S", "Ge", "Ge", "S", "S", "Ge", "Ge", "S", "S", "Ge", "Ge", "S", "S", "Ge", "Ge", "S", "S", "Ge", "Ge", "S", "S", "Ru", "Ru", "Ru", "Ru", "Ru", "Ru", "Ru", "Ru", "Ru", "Ru", "Ru", "Ru", "Ru", "Ru", "Ru", "Ru", "Ru", "Ru", "Ru", "Ru", "Ru", "Ru", "Ru", "Ru", "Ru", "Ru", "Ru", "Ru", "Ru", "Ru", "Ru", "Ru", "Ru", "Ru", "Ru", "Ru", "Ru", "Ru", "Ru", "Ru", "Ru", "Ru", "Ru", "Ru", "Ru", "Ru", "Ru", "Ru", "Ru", "Ru", "Ru", "Ru", "Ru", "Ru", "Ru", "Ru", "Ru", "Ru", "Ru", "Ru", "Ru", "Ru", "Ru", "Ru", "Ru", "Ru", "Ru", "Ru", "Ru", "Ru", "Ru", "Ru", "Ru", "Ru", "Ru", "Ru", "Ru", "Ru", "Ru", "Ru"], "positions_A": [[-25.609, -7.525, 16.464], [-23.662, -6.239, 19.07], [-25.627, -7.591, 18.796], [-23.783, -5.329, 16.619], [-22.076, -7.897, 16.095], [-20.412, -6.776, 19.179], [-22.309, -8.158, 18.556], [-20.392, -6.185, 16.882], [-21.268, -4.087, 16.557], [-20.636, -1.328, 18.938], [-22.032, -3.309, 18.688], [-21.109, -0.787, 16.538], [-18.673, -8.741, 16.355], [-16.955, -6.558, 18.564], [-18.666, -8.34, 18.722], [-17.141, -6.468, 16.105], [-19.028, -3.181, 16.108], [-16.668, -1.383, 18.929], [-18.679, -2.555, 18.365], [-16.393, -0.816, 16.541], [-15.753, -3.884, 16.317], [-13.457, -1.768, 18.414], [-15.389, -3.313, 18.595], [-13.169, -1.395, 15.975], [-11.246, -4.167, 16.41], [-10.065, -1.622, 18.973], [-11.692, -3.417, 18.653], [-9.874, -1.619, 16.529], [-3.483, 2.309, 14.759], [0.064, 0.002, 14.832], [-8.518, 2.365, 14.885], [-4.963, 0.02, 14.637], [-9.894, -0.027, 14.842], [-6.288, -2.253, 14.895], [-11.288, -2.324, 14.818], [-7.79, -4.653, 14.854], [-12.748, -4.64, 14.678], [-9.22, -6.85, 14.688], [-11.644, -6.896, 13.861], [-15.181, -4.6, 13.817], [-6.0, 2.299, 13.907], [-2.459, 0.004, 13.84], [-7.432, -0.001, 13.842], [-3.858, -2.287, 13.819], [-8.808, -2.312, 13.848], [-5.308, -4.594, 13.868], [-10.232, -4.574, 13.825], [-13.78, -2.328, 13.891], [-13.423, -5.758, 12.364], [-9.891, -8.062, 12.364], [-7.772, 3.455, 12.364], [-4.239, 1.152, 12.364], [-9.184, 1.152, 12.364], [-5.652, -1.152, 12.364], [-10.598, -1.152, 12.364], [-7.065, -3.455, 12.364], [-12.01, -3.455, 12.364], [-8.478, -5.758, 12.364], [-10.951, -5.758, 11.585], [-14.483, -3.455, 11.585], [-15.896, -5.758, 11.585], [-12.364, -8.062, 11.585], [-6.712, 1.152, 11.585], [-3.179, -1.152, 11.585], [-8.125, -1.152, 11.585], [-4.592, -3.455, 11.585], [-9.538, -3.455, 11.585], [-13.07, -1.152, 11.585], [-12.717, -4.607, 9.999], [-9.184, -6.91, 9.999], [-10.598, -9.213, 9.999], [-14.13, -6.91, 9.999], [-8.478, 2.303, 9.999], [-4.946, 0.0, 9.999], [-9.891, 0.0, 9.999], [-6.358, -2.303, 9.999], [-11.304, -2.303, 9.999], [-7.772, -4.607, 9.999], [-10.244, -4.607, 9.204], [-13.777, -2.303, 9.204], [-15.19, -4.607, 9.204], [-11.657, -6.91, 9.204], [-6.005, 2.303, 9.204], [-2.473, 0.0, 9.204], [-7.418, 0.0, 9.204], [-3.886, -2.303, 9.204], [-8.831, -2.303, 9.204], [-5.299, -4.607, 9.204], [-12.01, -3.455, 7.683], [-8.478, -5.758, 7.683], [-9.891, -8.062, 7.683], [-13.423, -5.758, 7.683], [-7.772, 3.455, 7.683], [-4.239, 1.152, 7.683], [-9.184, 1.152, 7.683], [-5.652, -1.152, 7.683], [-10.598, -1.152, 7.683], [-7.065, -3.455, 7.683], [-9.538, -3.455, 7.0], [-13.07, -1.152, 7.0], [-14.483, -3.455, 7.0], [-10.951, -5.758, 7.0], [-15.896, -5.758, 7.0], [-12.364, -8.062, 7.0], [-6.712, 1.152, 7.0], [-3.179, -1.152, 7.0], [-8.125, -1.152, 7.0], [-4.592, -3.455, 7.0]]}, "structure_after_dft": {"cell_A": [[-7.065, 4.607, 0.0], [-10.597, -9.213, 0.0], [0.0, 0.0, 26.179]], "symbols": ["Ge", "Ge", "S", "S", "Ge", "Ge", "S", "S", "Ge", "Ge", "S", "S", "Ge", "Ge", "S", "S", "Ge", "Ge", "S", "S", "Ge", "Ge", "S", "S", "Ge", "Ge", "S", "S", "Ru", "Ru", "Ru", "Ru", "Ru", "Ru", "Ru", "Ru", "Ru", "Ru", "Ru", "Ru", "Ru", "Ru", "Ru", "Ru", "Ru", "Ru", "Ru", "Ru", "Ru", "Ru", "Ru", "Ru", "Ru", "Ru", "Ru", "Ru", "Ru", "Ru", "Ru", "Ru", "Ru", "Ru", "Ru", "Ru", "Ru", "Ru", "Ru", "Ru", "Ru", "Ru", "Ru", "Ru", "Ru", "Ru", "Ru", "Ru", "Ru", "Ru", "Ru", "Ru", "Ru", "Ru", "Ru", "Ru", "Ru", "Ru", "Ru", "Ru", "Ru", "Ru", "Ru", "Ru", "Ru", "Ru", "Ru", "Ru", "Ru", "Ru", "Ru", "Ru", "Ru", "Ru", "Ru", "Ru", "Ru", "Ru", "Ru", "Ru"], "positions_A": [[-25.718, -7.461, 16.373], [-23.715, -6.301, 19.163], [-25.658, -7.652, 18.741], [-23.767, -5.355, 16.627], [-22.066, -7.855, 16.087], [-20.37, -6.82, 19.22], [-22.304, -8.144, 18.706], [-20.375, -6.27, 16.891], [-21.156, -4.14, 16.48], [-20.575, -1.415, 18.951], [-22.049, -3.337, 18.667], [-21.068, -0.819, 16.543], [-18.621, -8.805, 16.322], [-16.953, -6.632, 18.617], [-18.65, -8.406, 18.732], [-17.14, -6.455, 16.087], [-18.973, -3.18, 16.113], [-16.678, -1.448, 19.003], [-18.634, -2.708, 18.441], [-16.346, -0.87, 16.58], [-15.671, -3.912, 16.275], [-13.421, -1.794, 18.447], [-15.311, -3.314, 18.618], [-13.161, -1.348, 15.913], [-11.167, -4.236, 16.349], [-10.037, -1.702, 19.055], [-11.683, -3.455, 18.628], [-9.937, -1.541, 16.556], [-3.512, 2.324, 14.743], [0.083, -0.006, 14.812], [-8.498, 2.304, 14.909], [-4.968, 0.027, 14.666], [-9.892, 0.007, 14.801], [-6.307, -2.252, 14.875], [-11.304, -2.354, 14.831], [-7.801, -4.633, 14.832], [-12.763, -4.63, 14.689], [-9.235, -6.856, 14.711], [-11.665, -6.911, 13.86], [-15.185, -4.588, 13.807], [-6.005, 2.295, 13.895], [-2.456, -0.001, 13.875], [-7.438, -0.006, 13.836], [-3.865, -2.294, 13.827], [-8.826, -2.313, 13.838], [-5.32, -4.6, 13.902], [-10.242, -4.589, 13.82], [-13.772, -2.319, 13.888], [-13.423, -5.758, 12.365], [-9.891, -8.062, 12.365], [-7.772, 3.455, 12.365], [-4.239, 1.152, 12.365], [-9.184, 1.152, 12.365], [-5.652, -1.152, 12.365], [-10.598, -1.152, 12.365], [-7.065, -3.455, 12.365], [-12.01, -3.455, 12.365], [-8.478, -5.758, 12.365], [-10.951, -5.758, 11.592], [-14.483, -3.455, 11.592], [-15.896, -5.758, 11.592], [-12.364, -8.062, 11.592], [-6.712, 1.152, 11.592], [-3.179, -1.152, 11.592], [-8.125, -1.152, 11.592], [-4.592, -3.455, 11.592], [-9.538, -3.455, 11.592], [-13.07, -1.152, 11.592], [-12.717, -4.607, 10.011], [-9.184, -6.91, 10.011], [-10.598, -9.213, 10.011], [-14.13, -6.91, 10.011], [-8.478, 2.303, 10.011], [-4.946, 0.0, 10.011], [-9.891, 0.0, 10.011], [-6.358, -2.303, 10.011], [-11.304, -2.303, 10.011], [-7.772, -4.607, 10.011], [-10.244, -4.607, 9.22], [-13.777, -2.303, 9.22], [-15.19, -4.607, 9.22], [-11.657, -6.91, 9.22], [-6.005, 2.303, 9.22], [-2.473, 0.0, 9.22], [-7.418, 0.0, 9.22], [-3.886, -2.303, 9.22], [-8.831, -2.303, 9.22], [-5.299, -4.607, 9.22], [-12.01, -3.455, 7.691], [-8.478, -5.758, 7.691], [-9.891, -8.062, 7.691], [-13.423, -5.758, 7.691], [-7.772, 3.455, 7.691], [-4.239, 1.152, 7.691], [-9.184, 1.152, 7.691], [-5.652, -1.152, 7.691], [-10.598, -1.152, 7.691], [-7.065, -3.455, 7.691], [-9.538, -3.455, 6.982], [-13.07, -1.152, 6.982], [-14.483, -3.455, 6.982], [-10.951, -5.758, 6.982], [-15.896, -5.758, 6.982], [-12.364, -8.062, 6.982], [-6.712, 1.152, 6.982], [-3.179, -1.152, 6.982], [-8.125, -1.152, 6.982], [-4.592, -3.455, 6.982]]}}, {"contact_thickness": "10 planes", "contact_strains": [0.0115, -0.0179], "area_A2": 113.91, "weight": 0.5, "values": {"electron_barrier_eV": 0.456, "hole_barrier_eV": 1.944, "work_function_of_slab_underside_eV": 4.846, "vacuum_level_change_on_adding_sheet_eV": -0.964, "rigid_work_of_separation_J_per_m2": 4.075, "spacing_between_outer_planes_A": 1.505}, "largest_force_eV_per_A": 0.028, "structure_from_learned_potential": {"cell_A": [[-7.065, 4.607, 0.0], [-10.597, -9.213, 0.0], [0.0, 0.0, 28.53]], "symbols": ["Ge", "Ge", "S", "S", "Ge", "Ge", "S", "S", "Ge", "Ge", "S", "S", "Ge", "Ge", "S", "S", "Ge", "Ge", "S", "S", "Ge", "Ge", "S", "S", "Ge", "Ge", "S", "S", "Ru", "Ru", "Ru", "Ru", "Ru", "Ru", "Ru", "Ru", "Ru", "Ru", "Ru", "Ru", "Ru", "Ru", "Ru", "Ru", "Ru", "Ru", "Ru", "Ru", "Ru", "Ru", "Ru", "Ru", "Ru", "Ru", "Ru", "Ru", "Ru", "Ru", "Ru", "Ru", "Ru", "Ru", "Ru", "Ru", "Ru", "Ru", "Ru", "Ru", "Ru", "Ru", "Ru", "Ru", "Ru", "Ru", "Ru", "Ru", "Ru", "Ru", "Ru", "Ru", "Ru", "Ru", "Ru", "Ru", "Ru", "Ru", "Ru", "Ru", "Ru", "Ru", "Ru", "Ru", "Ru", "Ru", "Ru", "Ru", "Ru", "Ru", "Ru", "Ru", "Ru", "Ru", "Ru", "Ru", "Ru", "Ru", "Ru", "Ru", "Ru", "Ru", "Ru", "Ru", "Ru", "Ru", "Ru", "Ru", "Ru", "Ru", "Ru", "Ru", "Ru", "Ru", "Ru", "Ru", "Ru", "Ru", "Ru", "Ru"], "positions_A": [[-25.608, -7.526, 18.814], [-23.661, -6.241, 21.419], [-25.626, -7.591, 21.146], [-23.782, -5.33, 18.97], [-22.074, -7.895, 18.443], [-20.412, -6.777, 21.53], [-22.308, -8.16, 20.903], [-20.389, -6.183, 19.234], [-21.269, -4.087, 18.908], [-20.638, -1.33, 21.288], [-22.033, -3.312, 21.039], [-21.111, -0.785, 18.889], [-18.672, -8.741, 18.703], [-16.955, -6.558, 20.913], [-18.664, -8.339, 21.072], [-17.139, -6.468, 18.454], [-19.028, -3.18, 18.458], [-16.667, -1.38, 21.277], [-18.68, -2.552, 20.714], [-16.393, -0.813, 18.892], [-15.753, -3.882, 18.669], [-13.461, -1.765, 20.764], [-15.391, -3.312, 20.947], [-13.171, -1.397, 18.326], [-11.246, -4.165, 18.762], [-10.066, -1.62, 21.324], [-11.695, -3.413, 21.004], [-9.871, -1.619, 18.879], [-3.482, 2.31, 17.109], [0.064, 0.004, 17.182], [-8.518, 2.366, 17.234], [-4.963, 0.02, 16.987], [-9.894, -0.026, 17.189], [-6.287, -2.253, 17.243], [-11.289, -2.322, 17.169], [-7.787, -4.652, 17.202], [-12.747, -4.639, 17.028], [-9.22, -6.848, 17.038], [-11.642, -6.894, 16.21], [-15.181, -4.6, 16.167], [-5.999, 2.3, 16.255], [-2.459, 0.005, 16.19], [-7.432, -0.001, 16.19], [-3.857, -2.286, 16.168], [-8.808, -2.311, 16.197], [-5.307, -4.593, 16.217], [-10.232, -4.573, 16.174], [-13.78, -2.328, 16.241], [-13.423, -5.758, 14.716], [-9.891, -8.062, 14.716], [-7.772, 3.455, 14.716], [-4.239, 1.152, 14.716], [-9.184, 1.152, 14.716], [-5.652, -1.152, 14.716], [-10.598, -1.152, 14.716], [-7.065, -3.455, 14.716], [-12.01, -3.455, 14.716], [-8.478, -5.758, 14.716], [-10.951, -5.758, 13.93], [-14.483, -3.455, 13.93], [-15.896, -5.758, 13.93], [-12.364, -8.062, 13.93], [-6.712, 1.152, 13.93], [-3.179, -1.152, 13.93], [-8.125, -1.152, 13.93], [-4.592, -3.455, 13.93], [-9.538, -3.455, 13.93], [-13.07, -1.152, 13.93], [-12.717, -4.607, 12.364], [-9.184, -6.91, 12.364], [-10.598, -9.213, 12.364], [-14.13, -6.91, 12.364], [-8.478, 2.303, 12.364], [-4.946, 0.0, 12.364], [-9.891, 0.0, 12.364], [-6.358, -2.303, 12.364], [-11.304, -2.303, 12.364], [-7.772, -4.607, 12.364], [-10.244, -4.607, 11.574], [-13.777, -2.303, 11.574], [-15.19, -4.607, 11.574], [-11.657, -6.91, 11.574], [-6.005, 2.303, 11.574], [-2.473, 0.0, 11.574], [-7.418, 0.0, 11.574], [-3.886, -2.303, 11.574], [-8.831, -2.303, 11.574], [-5.299, -4.607, 11.574], [-12.01, -3.455, 9.994], [-8.478, -5.758, 9.994], [-9.891, -8.062, 9.994], [-13.423, -5.758, 9.994], [-7.772, 3.455, 9.994], [-4.239, 1.152, 9.994], [-9.184, 1.152, 9.994], [-5.652, -1.152, 9.994], [-10.598, -1.152, 9.994], [-7.065, -3.455, 9.994], [-9.538, -3.455, 9.21], [-13.07, -1.152, 9.21], [-14.483, -3.455, 9.21], [-10.951, -5.758, 9.21], [-15.896, -5.758, 9.21], [-12.364, -8.062, 9.21], [-6.712, 1.152, 9.21], [-3.179, -1.152, 9.21], [-8.125, -1.152, 9.21], [-4.592, -3.455, 9.21], [-11.304, -2.303, 7.683], [-7.772, -4.607, 7.683], [-9.184, -6.91, 7.683], [-12.717, -4.607, 7.683], [-10.598, -9.213, 7.683], [-14.13, -6.91, 7.683], [-8.478, 2.303, 7.683], [-4.946, 0.0, 7.683], [-9.891, 0.0, 7.683], [-6.358, -2.303, 7.683], [-8.831, -2.303, 7.0], [-5.299, -4.607, 7.0], [-13.777, -2.303, 7.0], [-10.244, -4.607, 7.0], [-15.19, -4.607, 7.0], [-11.657, -6.91, 7.0], [-6.005, 2.303, 7.0], [-2.473, 0.0, 7.0], [-7.418, 0.0, 7.0], [-3.886, -2.303, 7.0]]}, "structure_after_dft": {"cell_A": [[-7.065, 4.607, 0.0], [-10.597, -9.213, 0.0], [0.0, 0.0, 28.53]], "symbols": ["Ge", "Ge", "S", "S", "Ge", "Ge", "S", "S", "Ge", "Ge", "S", "S", "Ge", "Ge", "S", "S", "Ge", "Ge", "S", "S", "Ge", "Ge", "S", "S", "Ge", "Ge", "S", "S", "Ru", "Ru", "Ru", "Ru", "Ru", "Ru", "Ru", "Ru", "Ru", "Ru", "Ru", "Ru", "Ru", "Ru", "Ru", "Ru", "Ru", "Ru", "Ru", "Ru", "Ru", "Ru", "Ru", "Ru", "Ru", "Ru", "Ru", "Ru", "Ru", "Ru", "Ru", "Ru", "Ru", "Ru", "Ru", "Ru", "Ru", "Ru", "Ru", "Ru", "Ru", "Ru", "Ru", "Ru", "Ru", "Ru", "Ru", "Ru", "Ru", "Ru", "Ru", "Ru", "Ru", "Ru", "Ru", "Ru", "Ru", "Ru", "Ru", "Ru", "Ru", "Ru", "Ru", "Ru", "Ru", "Ru", "Ru", "Ru", "Ru", "Ru", "Ru", "Ru", "Ru", "Ru", "Ru", "Ru", "Ru", "Ru", "Ru", "Ru", "Ru", "Ru", "Ru", "Ru", "Ru", "Ru", "Ru", "Ru", "Ru", "Ru", "Ru", "Ru", "Ru", "Ru", "Ru", "Ru", "Ru", "Ru", "Ru", "Ru"], "positions_A": [[-25.712, -7.474, 18.73], [-23.725, -6.3, 21.517], [-25.664, -7.658, 21.093], [-23.779, -5.346, 18.967], [-22.068, -7.862, 18.439], [-20.383, -6.813, 21.576], [-22.312, -8.14, 21.087], [-20.39, -6.268, 19.242], [-21.183, -4.134, 18.844], [-20.605, -1.392, 21.28], [-22.065, -3.329, 21.009], [-21.091, -0.793, 18.872], [-18.638, -8.8, 18.672], [-16.98, -6.631, 20.959], [-18.668, -8.406, 21.082], [-17.138, -6.466, 18.428], [-18.991, -3.18, 18.452], [-16.713, -1.439, 21.346], [-18.674, -2.688, 20.774], [-16.352, -0.854, 18.931], [-15.709, -3.898, 18.645], [-13.451, -1.803, 20.781], [-15.366, -3.322, 20.974], [-13.176, -1.382, 18.297], [-11.18, -4.229, 18.7], [-10.049, -1.706, 21.396], [-11.703, -3.457, 20.969], [-9.925, -1.548, 18.907], [-3.502, 2.311, 17.098], [0.067, -0.018, 17.163], [-8.503, 2.316, 17.257], [-4.968, 0.024, 17.007], [-9.901, -0.002, 17.142], [-6.306, -2.26, 17.228], [-11.313, -2.335, 17.184], [-7.772, -4.639, 17.174], [-12.76, -4.627, 17.033], [-9.238, -6.852, 17.066], [-11.666, -6.908, 16.197], [-15.189, -4.592, 16.145], [-6.003, 2.292, 16.229], [-2.457, 0.001, 16.202], [-7.438, -0.009, 16.175], [-3.871, -2.298, 16.166], [-8.828, -2.319, 16.177], [-5.311, -4.594, 16.205], [-10.236, -4.582, 16.16], [-13.782, -2.318, 16.231], [-13.423, -5.758, 14.706], [-9.891, -8.062, 14.706], [-7.772, 3.455, 14.706], [-4.239, 1.152, 14.706], [-9.184, 1.152, 14.706], [-5.652, -1.152, 14.706], [-10.598, -1.152, 14.706], [-7.065, -3.455, 14.706], [-12.01, -3.455, 14.706], [-8.478, -5.758, 14.706], [-10.951, -5.758, 13.933], [-14.483, -3.455, 13.933], [-15.896, -5.758, 13.933], [-12.364, -8.062, 13.933], [-6.712, 1.152, 13.933], [-3.179, -1.152, 13.933], [-8.125, -1.152, 13.933], [-4.592, -3.455, 13.933], [-9.538, -3.455, 13.933], [-13.07, -1.152, 13.933], [-12.717, -4.607, 12.371], [-9.184, -6.91, 12.371], [-10.598, -9.213, 12.371], [-14.13, -6.91, 12.371], [-8.478, 2.303, 12.371], [-4.946, 0.0, 12.371], [-9.891, 0.0, 12.371], [-6.358, -2.303, 12.371], [-11.304, -2.303, 12.371], [-7.772, -4.607, 12.371], [-10.244, -4.607, 11.582], [-13.777, -2.303, 11.582], [-15.19, -4.607, 11.582], [-11.657, -6.91, 11.582], [-6.005, 2.303, 11.582], [-2.473, 0.0, 11.582], [-7.418, 0.0, 11.582], [-3.886, -2.303, 11.582], [-8.831, -2.303, 11.582], [-5.299, -4.607, 11.582], [-12.01, -3.455, 10.009], [-8.478, -5.758, 10.009], [-9.891, -8.062, 10.009], [-13.423, -5.758, 10.009], [-7.772, 3.455, 10.009], [-4.239, 1.152, 10.009], [-9.184, 1.152, 10.009], [-5.652, -1.152, 10.009], [-10.598, -1.152, 10.009], [-7.065, -3.455, 10.009], [-9.538, -3.455, 9.224], [-13.07, -1.152, 9.224], [-14.483, -3.455, 9.224], [-10.951, -5.758, 9.224], [-15.896, -5.758, 9.224], [-12.364, -8.062, 9.224], [-6.712, 1.152, 9.224], [-3.179, -1.152, 9.224], [-8.125, -1.152, 9.224], [-4.592, -3.455, 9.224], [-11.304, -2.303, 7.692], [-7.772, -4.607, 7.692], [-9.184, -6.91, 7.692], [-12.717, -4.607, 7.692], [-10.598, -9.213, 7.692], [-14.13, -6.91, 7.692], [-8.478, 2.303, 7.692], [-4.946, 0.0, 7.692], [-9.891, 0.0, 7.692], [-6.358, -2.303, 7.692], [-8.831, -2.303, 6.986], [-5.299, -4.607, 6.986], [-13.777, -2.303, 6.986], [-10.244, -4.607, 6.986], [-15.19, -4.607, 6.986], [-11.657, -6.91, 6.986], [-6.005, 2.303, 6.986], [-2.473, 0.0, 6.986], [-7.418, 0.0, 6.986], [-3.886, -2.303, 6.986]]}}], "notes_on_the_results": {"notes": ["a bond in the sheet has changed by over 10%, so the barriers only say where the free sheet's edges would lie"]}, "run_times": ["starting structure from the learned potential PET-MAD, 2 runs (108 to 128 atoms): 224 to 228 s each on 16 vCPUs (AMD EPYC).", "r²SCAN+rVV10 relaxation in our DFT code, 2 runs (108 to 128 atoms): 440 to 494 s each on 60 vCPUs (AMD EPYC).", "r²SCAN+rVV10 single point in our DFT code, 2 runs (108 to 128 atoms): 274 to 504 s each on 60 vCPUs (Intel Xeon).", "r²SCAN+rVV10 single points on the whole and its two parts in our DFT code, 2 runs (108 to 128 atoms): 242 to 316 s each on 60 vCPUs (AMD EPYC, Intel Xeon)."]}